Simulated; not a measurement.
{"formula": "Ag2SbPS4", "space_group": "Cm", "property": "electric field gradients and quadrupole couplings", "method": {"name": "r²SCAN", "program": "dft", "known_error": "In our tests on 74 crystals, 83 quadrupole couplings of various elements lay typically 10% from the measured ones, and within 25% four times in five, though small ones can be far off."}, "notes": ["The gradients are for atoms at rest. Vzz is the tensor's principal value of largest size. A coupling is the size of eQVzz/h, for the isotope's tabulated quadrupole moment Q (Stone, IAEA, INDC(NDS)-0833, 2021). A site's number counts its element's sites in the structure's order.", "Spin–orbit coupling is left out, which can move the gradients at and beside Sb. In our tests it moved some heavy elements' by next to nothing, and Bi's in Bi₂Se₃ by over half.", "The remaining notes are on the crystal's structure and ground state.", "r²SCAN puts Cu's and Ag's filled d levels too high, so such a compound's gap is typically 0.6 to 1.1 eV too narrow, and can close."], "caution": "Some of these results are doubtful; see the notes after them.", "structure": {"cell": {"a": 11.974, "b": 7.277, "c": 9.478, "beta": 115.66}, "sites": [["Ag", "2a", 0, 0, 0], ["Ag", "2a", 0.5009, 0, 0.2618], ["Ag", "4b", 0.2141, 0.2974, 0.0863], ["Sb", "4b", 0.342, 0.2543, 0.6052], ["P", "2a", 0.0246, 0, 0.4116], ["P", "2a", 0.4226, 0, 0.9829], ["S", "2a", 0.1238, 0, 0.2771], ["S", "2a", 0.5519, 0, 0.8869], ["S", "2a", 0.6827, 0, 0.5262], ["S", "2a", 0.9996, 0, 0.7329], ["S", "4b", 0.3139, 0.2325, 0.8827], ["S", "4b", 0.3964, 0.2749, 0.3448]], "relaxed_in": "r²SCAN", "starting_structure": "a calculated one from the Alexandria database"}, "values": {"sites": {"Ag1": {"Vzz_1e21_V_per_m2": -10.9, "asymmetry": 0.03}, "Ag2": {"Vzz_1e21_V_per_m2": -12.2, "asymmetry": 0.07}, "Ag3": {"Vzz_1e21_V_per_m2": -11.3, "asymmetry": 0.67}, "Sb": {"Vzz_1e21_V_per_m2": -22.4, "asymmetry": 0.14, "Vzz_axis": "at 45° to its shortest bond (to S)", "isotope": "121Sb", "quadrupole_coupling_size_MHz": 294, "highest_NQR_line_MHz": 87.9}, "P1": {"Vzz_1e21_V_per_m2": -10.7, "asymmetry": 0.16}, "P2": {"Vzz_1e21_V_per_m2": -9.37, "asymmetry": 0.09}, "S1": {"Vzz_1e21_V_per_m2": 15.0, "asymmetry": 0.37, "isotope": "33S", "quadrupole_coupling_size_MHz": 25.2, "highest_NQR_line_MHz": 12.9}, "S2": {"Vzz_1e21_V_per_m2": 13.2, "asymmetry": 0.44, "isotope": "33S", "quadrupole_coupling_size_MHz": 22.1, "highest_NQR_line_MHz": 11.4}, "S3": {"Vzz_1e21_V_per_m2": -13.8, "asymmetry": 0.35, "isotope": "33S", "quadrupole_coupling_size_MHz": 23.1, "highest_NQR_line_MHz": 11.8}, "S4": {"Vzz_1e21_V_per_m2": -12.6, "asymmetry": 0.36, "isotope": "33S", "quadrupole_coupling_size_MHz": 21.2, "highest_NQR_line_MHz": 10.8}, "S5": {"Vzz_1e21_V_per_m2": 13.3, "asymmetry": 0.8, "isotope": "33S", "quadrupole_coupling_size_MHz": 22.4, "highest_NQR_line_MHz": 12.3}, "S6": {"Vzz_1e21_V_per_m2": 12.1, "asymmetry": 0.8, "isotope": "33S", "quadrupole_coupling_size_MHz": 20.4, "highest_NQR_line_MHz": 11.2}}}, "ground_state": {"method": "r²SCAN", "program": "dft", "energy_above_hull_meV_per_atom": 71, "magnetic_order": "none"}, "notes_on_the_results": {"notes": ["Among the atoms of Sb, Vzz lies along 2 different directions.", "By Löwdin's projections, Sb's p orbital along the axis of Vzz holds 0.91 electrons, and the two across it 0.73 each on average. These counts move charge from anions to cations, so they compare only between sites with like neighbours, and to about 0.03 electron. In our tests an imbalance of under 0.2 electron followed the gradient poorly.", "Where the asymmetry is near 1, Vzz's sign and axis say little.", "The remaining notes are on the crystal's structure and ground state.", "Started from a learned potential's guess instead, DFT relaxes the crystal into another form, with space group Cm and 23.04 Å³ per atom, which is 4 meV per atom lower."]}, "run_times": {"this_property": ["r²SCAN single point with electric field gradients (16 atoms, 100 k-points): 14 s on 16 vCPUs (AMD EPYC).", "r²SCAN single point (16 atoms, 100 k-points): 16 s on 16 vCPUs (AMD EPYC).", "Together these used 8.0 vCPU-minutes."]}}